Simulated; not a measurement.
{"formula": "Sc2Pt2CuZn", "space_group": "Ibam", "property": "electric field gradients and quadrupole couplings", "method": {"name": "r²SCAN", "program": "dft", "known_error": "These runs use's own PAW data, which differ from the ground state's."}, "notes": ["The gradients are for atoms at rest. Vzz is the tensor's principal value of largest size. A coupling is the size of eQVzz/h, for the isotope's tabulated quadrupole moment Q (Stone, IAEA, INDC(NDS)-0833, 2021).", "Spin–orbit coupling is left out, which can move the gradients at and beside Pt. In our tests it moved some heavy elements' by next to nothing, and Bi's in Bi₂Se₃ by over half.", "We haven't compared a gradient at Pt with measurement, so the known error doesn't cover it."], "caution": "Some of these results are doubtful; see the notes after them.", "structure": {"cell": {"a": 5.395, "b": 13.92, "c": 5.427}, "sites": [["Sc", "8j", 0.2435, 0.1751, 0], ["Pt", "8j", 0.2461, 0.371, 0], ["Cu", "4a", 0, 0, 0.25], ["Zn", "4b", 0.5, 0, 0.25]], "relaxed_in": "r²SCAN", "starting_structure": "a calculated one from the Alexandria database"}, "values": {"sites": {"Sc": {"Vzz_1e21_V_per_m2": 1.29, "asymmetry": 0.02, "isotope": "45Sc", "quadrupole_coupling_size_MHz": 6.84, "highest_NQR_line_MHz": 1.47}, "Pt": {"Vzz_1e21_V_per_m2": -8.94, "asymmetry": 0.24, "Vzz_axis": "along b (towards a neighbouring Sc)"}, "Cu": {"Vzz_1e21_V_per_m2": 1.33, "asymmetry": 0.74, "isotope": "63Cu", "quadrupole_coupling_size_MHz": 7.1, "highest_NQR_line_MHz": 3.86}, "Zn": {"Vzz_1e21_V_per_m2": -2.76, "asymmetry": 0.32, "isotope": "67Zn", "quadrupole_coupling_size_MHz": 8.14, "highest_NQR_line_MHz": 2.39}}}, "ground_state": {"method": "r²SCAN", "program": "dft", "energy_above_hull_meV_per_atom": 56, "magnetic_order": "none"}, "notes_on_the_results": {"notes": ["By Löwdin's projections in the DFT code, Pt's d orbitals hold 9.14 electrons, and dxy + dx²−y² − (dxz + dyz)/2 − dz² is +0.01, with z along the axis of Vzz. These counts move charge from anions to cations, so they compare only between sites with like neighbours, and to about 0.03 electron. A positive imbalance makes Vzz more positive, but uneven p orbitals, which aren't counted, often outweigh it.", "The gradient at Pt is what is left of large parts that cancel.", "At Sc, Cu and Zn, a coarser mesh of k-points may change the gradient by up to a quarter, or by 0.04 × 10²¹ V/m² where it is small."]}, "run_times": {"this_property": ["r²SCAN single point with electric field gradients (12 atoms, 864 k-points): 2.3 min on 4 vCPUs (Intel Xeon).", "r²SCAN single point with electric field gradients on a coarser k-mesh as a check (12 atoms, 480 k-points): 38 s on 4 vCPUs (Intel Xeon).", "r²SCAN single point (12 atoms, 480 k-points): 21 s on 16 vCPUs (AMD EPYC).", "Together these used 17 vCPU-minutes."]}}